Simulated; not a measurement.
{"formula": "CeB2C2", "space_group": "P4/mbm", "property": "a calculation that gave no result", "of": {"calculation": "magnetocrystalline anisotropy", "settings": {"functional": "r2SCAN", "self-consistent": false}}, "method": {"name": "magnetocrystalline anisotropy, for the crystal as relaxed in r²SCAN", "program": "dft"}, "notes": ["The remaining notes are on the crystal's structure and ground state.", "r²SCAN leaves the 4f electron of trivalent Ce at the Fermi level, which can make an insulator a metal. A partly filled 4f shell has several states in r²SCAN, and a calculation can end in one that is up to 0.1 eV per atom above the lowest.", "r²SCAN can give a metal moments that are too large, or that the real one lacks, and can choose the wrong order."], "caution": "The crystal's structure or ground state is in some doubt; see the notes after the results.", "structure": {"cell": {"a": 5.375, "c": 3.84}, "sites": [["Ce", "2a", 0, 0, 0], ["B", "4h", 0.1372, 0.6372, 0.5], ["C", "4h", 0.3385, 0.8385, 0.5]], "relaxed_in": "r²SCAN", "starting_structure": "a measured one from the Crystallography Open Database"}, "ground_state": {"method": "r²SCAN", "program": "dft", "energy_above_hull_meV_per_atom": 0, "magnetic_order": "antiferromagnetic", "kind_of_order_is_decided_in_this_method": false}, "notes_on_the_results": {"notes": ["The anisotropy is not settled, since the spins' response to spin–orbit coupling could not be solved.", "The remaining notes are on the crystal's structure and ground state.", "The magnetic order is undecided, since the lowest states are too close to rank with confidence."]}, "run_times": {"this_calculation": ["r²SCAN single point with force-theorem magnetic anisotropy, stopped by an error (40 atoms, 96 k-points, spin-polarised): 28 min on 16 vCPUs (AMD EPYC)."]}}